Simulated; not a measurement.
{"formula": "SrRh2Si", "space_group": "Pmmn", "property": "electric field gradients and quadrupole couplings", "method": {"name": "r²SCAN", "program": "dft", "known_error": "In our tests on 74 crystals, 83 quadrupole couplings of various elements lay typically 10% from the measured ones, and within 25% four times in five, though small ones can be far off."}, "notes": ["The gradients are for atoms at rest. Vzz is the tensor's principal value of largest size. A coupling is the size of eQVzz/h, for the isotope's tabulated quadrupole moment Q (Stone, IAEA, INDC(NDS)-0833, 2021)."], "caution": "Some of these results are doubtful; see the notes after them.", "values": {"sites": {"Sr": {"Vzz_1e21_V_per_m2": -5.07, "asymmetry": 0.93, "Vzz_axis": "along c", "isotope": "87Sr", "quadrupole_coupling_size_MHz": 37.4, "highest_NQR_line_MHz": 5.77}, "Rh": {"Vzz_1e21_V_per_m2": -6.9, "asymmetry": 0.4}, "Si": {"Vzz_1e21_V_per_m2": 1.93, "asymmetry": 0.73}}}, "structure": {"origin_choice": 2, "cell": {"a": 3.997, "b": 6.076, "c": 6.449}, "sites": [["Sr", "2a", 0.25, 0.25, 0.1141], ["Rh", "4e", 0.25, 0.0288, 0.6438], ["Si", "2b", 0.25, 0.75, 0.374]], "relaxed_in": "r²SCAN", "starting_structure": "a calculated one from the Alexandria database"}, "ground_state": {"method": "r²SCAN", "program": "dft", "energy_above_hull_meV_per_atom": 94, "magnetic_order": "none"}, "notes_on_the_results": {"notes": ["At Rh and Si, a coarser mesh of k-points may change the gradient by up to a quarter, or by 0.04 × 10²¹ V/m² where it is small.", "Where the asymmetry is near 1, Vzz's sign and axis say little.", "The remaining notes are on the crystal's structure and ground state.", "Another structure of this formula, one built by analogy with a form of CaRh₂Si, in space group P6_3/mmc, lies 84 meV per atom below the crystal."]}, "run_times": {"this_property": ["r²SCAN single point with electric field gradients, 2 runs (8 atoms): 27 s (1,176 k-points) and 32 s (2,520 k-points) on 16 vCPUs (Intel Xeon)."]}}